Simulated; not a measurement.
{"formula": "Cs2KCd2Br7", "space_group": "I4/mmm", "property": "orbital make-up of the electronic states", "method": {"name": "r²SCAN+rVV10, with Löwdin's projections of the states", "program": "our DFT code", "known_error": "In our tests on 61 crystals, our DFT code and VASP agreed within 0.05 eV on a centre and 1 point on a share nine times in ten, but another choice of orbitals often changes a share by 10 to 60% of itself, and typically moves a centre by 0.1 eV, or by 0.3 for an early metal's d and 0.7 for a metal's p."}, "notes": ["Our DFT code projects the states on free atoms' orbitals, made orthogonal by Löwdin's method, and our own script averages over energy, so counts and shares are approximate.", "A shell's centre is the mean energy of the middle 80% of its filled states, over all its element's atoms, and its marks are the means around their 10% and 90% points. Its count includes its share of the bonds, so a formally empty shell has one too.", "In our tests against measurement (in arXiv:1505.05245 and arXiv:2007.11150), r²SCAN put the d states of Zn and Cd 1.6 to 3.2 eV too high.", "Energies are from the valence-band top, and states are counted down to −17 eV. A shell may have gaps between its marks, so its centre is a mean and needn't be a level. Weight in a distant band can pull a mark far out, and the centre too.", "The shares of the highest filled and the lowest empty state are means over any states that are degenerate with them. Those within 0.3 eV can differ, since a flatter band nearby can outweigh that state.", "The empty d shell of Cs isn't projected on, so the other atoms' shares take in part of that weight.", "These states are calculated without spin–orbit coupling, which would split Br 4p and Cs 5p.", "The remaining notes are on the crystal's structure and ground state.", "The gap of a halide in r²SCAN+rVV10 is typically 25 to 35% too narrow, by our tests."], "caution": "Some of these results are doubtful; see the notes after them.", "values": {"filled_shells": {"Cs 5p": {"electrons_per_atom": 6.0, "centre_eV": -6.78, "lower_mark_eV": -6.9, "upper_mark_eV": -6.7}, "K 3p": {"electrons_per_atom": 6.0, "centre_eV": -12.39, "lower_mark_eV": -12.4, "upper_mark_eV": -12.4}, "Cd 4d": {"electrons_per_atom": 10.0, "centre_eV": -7.27, "lower_mark_eV": -7.5, "upper_mark_eV": -7.1}, "Br 4p": {"electrons_per_atom": 5.7, "centre_eV": -1.24, "lower_mark_eV": -3.0, "upper_mark_eV": -0.3}}, "shares_within_0.3_eV_of_the_valence_band_top_percent": {"Br 4p": 96, "Cd 4d": 2, "the rest": 1}, "shares_within_0.3_eV_of_the_conduction_band_bottom_percent": {"Br 4p": 16, "the rest": 84}, "shares_of_the_highest_filled_state_percent": {"Br 4p": 98, "Cd 4d": 2, "the rest": 1}, "shares_of_the_lowest_empty_state_percent": {"Br 4p": 13, "the rest": 87}}, "structure": {"cell": {"a": 5.475, "c": 28.164}, "sites": [["Cs", "4e", 0, 0, 0.1784], ["K", "2a", 0, 0, 0], ["Cd", "4e", 0, 0, 0.4014], ["Br", "2b", 0, 0, 0.5], ["Br", "4e", 0, 0, 0.3056], ["Br", "8g", 0, 0.5, 0.0901]], "relaxed_in": "r²SCAN+rVV10", "starting_structure": "a calculated one from the Alexandria database"}, "ground_state": {"method": "r²SCAN+rVV10", "program": "our DFT code", "energy_above_hull_meV_per_atom": 40, "magnetic_order": "none"}, "notes_on_the_results": {"notes": ["The highest energy at which Cs 5p holds most of the states is −6.71 eV, and the next band begins 1.85 eV above that. The highest energy at which K 3p holds most of the states is −12.36 eV, and the next band begins 4.70 eV above that.", "The rest of the states lies in shells that aren't named, such as most elements' outer s, or in no orbital, as between the atoms. At the conduction-band bottom it is so large that the named shells are a poor description. Most metals' empty p shells aren't projected on, so their neighbours' counts and shares take in part of that weight."]}, "run_times": {"this_property": ["Our DFT code, r²SCAN+rVV10 single point with density of states (12 atoms, 5×5×5 k-mesh, 11×11×11 k-mesh for the density of states): 22 s on 16 vCPUs (Intel Xeon)."]}}